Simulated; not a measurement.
{"property": "adsorption energy beyond DFT", "adsorbate": "Mo(CO)6", "adsorbate_name": "hexacarbonylmolybdenum", "adsorbate_formula": "C6MoO6", "surface": "α-quartz SiO₂(0001) with 9.7 geminal silanols per nm²", "series": ["Adsorption of the metal carbonyls on α-quartz SiO₂(0001) with 9.7 geminal silanols per nm², changing the metal", "Adsorption of compounds of Mo on α-quartz SiO₂(0001) with 9.7 geminal silanols per nm², changing the ligands", "Adsorption of Mo(CO)6 on hydroxylated SiO₂, changing its form and face"], "definition": "The energy of the slab with one adsorbate, less those of the relaxed clean slab and the free adsorbate, so that a negative one means binding. It has no zero-point, thermal or spin–orbit term.", "slab": "The slab was cut from the bulk crystal, with five planes of Si. Its lowest layers are held at the bulk's places, and their cut bonds are capped with OH. Its top was annealed with the learned potential PET-MAD-S 1.6, and r²SCAN+rVV10 then chose among several forms. Its cell has 35 Si, 84 O and 28 H, and one adsorbate on one side, which is 0.70 per nm².", "structures": "A value beyond DFT is from single points on r²SCAN+rVV10's lattice and structures, and not at its own minimum. The structure with the adsorbate is the lowest found in which it stays whole, from poses that learned potentials proposed. No atom of it is within bonding distance of the surface, and it has no ordinary hydrogen bond.", "methods": {"RPA": "Exact exchange and the RPA's correlation on PBEsol's orbitals, with PAW, cutoffs of 570 eV for the orbitals and 200 eV for the response, and the DFT code's own corrections for that cutoff and for the mesh. It takes the whole slab, without spin, in a cell 26 Å high, with the Γ point, and the free adsorbate in a box. rSE adds renormalised single excitations.", "CCSD(T)-corrected": "The slab's value in RPA+rSE, plus CCSD(T)'s less RPA+rSE's on the slab's atoms that lie round the adsorbate, which are cut alike from the clean slab. With H on their 12 cut bonds they make a cluster of 5 separate pieces, H4O4Si, H4O2Si, H4OSi, H4Si and H2O. CCSD(T) is MP2, extrapolated from triple- and quadruple-zeta sets with half of the counterpoise correction, plus its difference from MP2 in the smaller set, with frozen cores, frozen natural orbitals and a tolerance of 1 meV. The sets are correlation-consistent, with diffuse functions on O, and core–valence ones on Mo, with a pseudopotential past Ni. The cluster's RPA is extrapolated like its MP2, and its functionals take the larger set.", "the functionals": "Plane-wave PAW DFT, with a dipole correction and Gaussian smearing of 0.01 eV, extrapolated to none. r²SCAN+rVV10 relaxed the slabs at a cutoff of 570 eV with the Γ point. rev-vdW-DF2, RPBE-D3, HSE06-D3 and ωB97M-V are self-consistent single points on those structures, at 510 eV (570 for ωB97M-V). D3 is the dftd3 library's, with zero damping for RPBE and Becke–Johnson damping for HSE06. The free adsorbate is in a box, at Γ, relaxed from a conformer that the learned potential OrbMol chose. The DFT code's cutoffs are the middle of a smooth edge, and its single points have its search for lower electronic states. The slab's runs have no spin, and that with the adsorbate was tested for a magnetic state."}, "known_errors": {"beyond DFT": "This sort of face and adsorbate is unchecked against measurements. Against 14 measured energies of small molecules on hydroxylated silica, CCSD(T)-corrected erred by 0.43 eV (79%) on average, nearly all by binding too strongly, which missed our marks; r²SCAN+rVV10 erred by 0.51 eV (95%) in the same cases. All but one set a powder against the best site of one patch of glass, which is a hollow or a strained Si. In tests of convergence alone, a finer mesh or a higher response cutoff moved the RPA by 0.01 eV (1%) on average. A larger cluster moved the corrected value by 0.01 eV (1%). It also keeps the difference between RPA+rSE in plane waves and in Gaussians, which was 0.02 eV (2%) on average and 0.09 eV at most.", "the functionals": "Against 14 measured energies of small molecules on hydroxylated silica, r²SCAN+rVV10 failed our check. It missed them by 0.51 eV on average (95% of their mean), mostly binding too strongly, and changes between like cases by 0.30 eV (326%). The other methods' errors in the energies were 83% in rev-vdW-DF2, 78% in RPBE-D3, 101% in HSE06-D3 and 93% in ωB97M-V. All but one of those cases set a powder against the best site of a small patch of glass, which has deep hollows and strained Si. They leave out additions across a Si–O bond, by a rule made after the first results. On quartz, the one crystal, r²SCAN+rVV10's error was 5%. None of those adsorbates had Mo. In 76 adsorptions of molecules on silicon and, less often, its oxide and nitride, mostly weak ones, the mean differences from our values corrected to CCSD(T) were 8% (0.05 eV) for r²SCAN+rVV10, 10% for rev-vdW-DF2, 12% for ωB97M-V, 15% for RPBE-D3 and 17% for HSE06-D3. In 70 random cases, two searches that were at least as thorough as this one differed by over 0.05 eV in five (by up to 1.2 eV, or about 50%), and in a sixth only one of them found a minimum with the molecule whole. So a lower structure is missed in a few per cent or more. In 25 cases, 1.3 to 2 times the area moved the energy by 0.02 eV on average (1%), and 0.19 at most. In 27 cases on nine crystalline faces, a slab half as thick again moved it by 0.01 eV on average (1%) and 0.08 at most, but on rutile TiO₂(110) the thickness moved it by up to 0.3 eV (12%)."}, "adsorption_energy_eV": {"CCSD(T)-corrected": -0.5, "RPA+rSE": -0.54, "RPA": -0.42, "r²SCAN+rVV10": -0.6, "rev-vdW-DF2": -0.44, "RPBE-D3": -0.48, "HSE06-D3": -0.55, "ωB97M-V": -0.6}, "agreement": "All the methods agree on the sign.", "by_how_much_each_binds_more_than_that_CCSD(T)_value_percent": {"RPA+rSE": 8, "RPA": -16, "r²SCAN+rVV10": 20, "rev-vdW-DF2": -12, "RPBE-D3": -4, "HSE06-D3": 10, "ωB97M-V": 20}, "parts_of_RPA+rSE_eV": {"without_correlation": 0.4, "RPA_correlation": -0.82, "single_excitations": -0.12}, "the_cluster": {"adsorption_energy_on_it_alone_eV": {"r²SCAN+rVV10": -0.51, "ωB97M-V": -0.48, "Hartree–Fock": 0.12, "MP2": -0.45, "RPA": -0.38, "RPA+rSE": -0.49, "CCSD(T)": -0.45}, "the_slab's_CCSD(T)_value_with_r²SCAN+rVV10_in_place_of_RPA+rSE_eV": -0.54, "whole_counterpoise_correction_of_extrapolated_MP2_eV": 0.013, "largest_T1_diagnostic": 0.02, "structure": {"about": "In Å, with z along the outward normal. The cluster's last 12 H are its caps.", "adsorbate": ["Mo 0.00 0.00 0.00", "C 1.71 0.29 1.11", "O 2.65 0.45 1.72", "C 1.04 -1.26 -1.24", "O 1.63 -1.97 -1.92", "C 0.50 1.60 -1.18", "O 0.77 2.49 -1.85", "C -0.51 -1.61 1.17", "O -0.79 -2.51 1.82", "C -1.03 1.25 1.26", "O -1.59 1.95 1.97", "C -1.70 -0.29 -1.11", "O -2.65 -0.45 -1.73"], "cluster": ["O -1.94 1.00 -5.84", "O 0.23 2.24 -5.02", "Si -0.09 -3.45 -4.52", "Si -1.01 1.33 -4.55", "Si 3.60 -0.27 -4.52", "Si -4.68 -1.85 -4.52", "O -1.01 -2.54 -3.52", "O -1.93 2.19 -3.50", "O 2.66 0.62 -3.52", "H -1.97 -2.73 -3.53", "H -2.88 1.99 -3.51", "H 1.70 0.45 -3.60", "O -0.26 0.06 -3.89", "O 4.34 -1.51 -3.81", "O 3.41 3.26 -3.81", "H -0.67 -0.82 -3.72", "H 3.93 -2.37 -3.59", "H 2.99 2.41 -3.61", "H -2.57 0.33 -6.13", "H 0.51 2.74 -5.80", "H -0.92 -3.78 -5.70", "H 1.06 -2.63 -4.98", "H 0.58 -4.60 -3.86", "H 2.76 -0.60 -5.71", "H 4.74 0.56 -4.97", "H -5.52 -2.18 -5.70", "H -3.54 -1.02 -4.97", "H -5.52 -1.04 -3.60", "H -3.99 -3.00 -3.87", "H 2.97 4.01 -4.23"]}}, "run_times": ["r²SCAN+rVV10 and ωB97M-V on capped clusters or the free adsorbate, in a quadruple-zeta basis, in the DFT code (43 atoms): 14 s on one H100.", "r²SCAN+rVV10 and ωB97M-V on capped clusters or the free adsorbate, in a quadruple-zeta basis, in the DFT code (13 atoms): 14 s on 16 vCPUs (AMD EPYC).", "MP2 on capped clusters or the adsorbate, in triple- and quadruple-zeta bases, in the DFT code (43 atoms): 118 s on one H200.", "MP2 on capped clusters or the adsorbate, in triple- and quadruple-zeta bases, in the DFT code (13 atoms): 37 s on 16 vCPUs (AMD EPYC).", "the RPA on PBEsol's orbitals, for capped clusters or the adsorbate, in triple- and quadruple-zeta bases, in the DFT code (43 atoms): 124 s on one H200.", "the RPA on PBEsol's orbitals, for capped clusters or the adsorbate, in triple- and quadruple-zeta bases, in the DFT code (13 atoms): 45 s on 16 vCPUs (AMD EPYC).", "CCSD(T) on capped clusters or the free adsorbate, in a triple-zeta basis, in the DFT code (43 atoms): 56 s on one H200.", "CCSD(T) on capped clusters or the free adsorbate, in a triple-zeta basis, in the DFT code (13 atoms): 110 s on 16 vCPUs (AMD EPYC).", "the RPA on PBEsol's orbitals, in the DFT code, 2 runs (147 to 160 atoms): 85 to 90 s each on one H200.", "the RPA on PBEsol's orbitals, for the free adsorbate, in the DFT code (13 atoms): 70 s on one H200."]}